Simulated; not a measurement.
{"material": "amorphous Hf₅₂Y₃₇Ti₁₁ oxide", "family": "amorphous high-κ oxides", "design": {"base": "Hf", "second": "Ti", "second_percent": 11, "third": "Y", "third_percent": 37, "fourth": null, "fourth_percent": 0, "nitrogen": 0}, "nominal_atomic_percent": {"Hf": 18.47, "O": 64.48, "Ti": 3.91, "Y": 13.14}, "method": "The learned potential PET-MAD-S 1.6 cooled 6 melts of about 101 atoms (starting temperature 4300 to 4500 K) at 95 to 99 K/ps, with its pressure corrected to DFT's, to 45% of their starting temperature, and then to 300 K in a few ps. r²SCAN+rVV10 then relaxed each glass's atoms and volume at 0 K. Springs kept the hot anions from pairing. So fast a quench leaves more disorder than a real glass has, and the composition may really crystallise or unmix. VASP then calculated the cells in r²SCAN+rVV10 at one k-point, without spin. A cell counts as relaxed if no force is over 0.15 eV/Å. A learned potential proposes how the ions follow a strain or a field, and directions in which it slides are pinned. That can leave one cell's modulus a fifth too high. The moduli are Voigt's averages, an upper bound. Neighbours are counted within 1.32 times the cation's usual distance to its three nearest anions, and their means are over the cations. The mean bond length averages each kind of bond's median. The formation energy is from the elements' crystals and molecules, whose runs had their own cutoff and k-meshes, with no correction. The electrons' responses are plain r²SCAN's. The spectrum is of independent electrons on a finer mesh, with the empty bands raised by HSE06's shift. Tauc's line is fitted where α is 30,000 to 200,000 per cm, and no gap is given where it ends well below the cells' lowest transitions. The index is at 633 nm, from ε∞ in a finite field, with that spectrum's dispersion.", "check_against_measurements": {"summary": "Against measurements on dense films and bulk glasses of oxides and oxynitrides, this method's mean error, and its root-mean-square error in a change, were: density 1% low and 5% (45 cases); Young's modulus 18% low and 21% (29 cases); index 1% high and 3% (34 cases); dielectric constant κ 3% low and 37% (76 cases); Tauc gap 13% low and 23% (31 cases, and 1 with no value). Over amorphous materials of all sorts, they were 1% high and 2% for 50 bond lengths, and 1% high and 13% for 53 coordination numbers. No formation energy or thermal conductivity was compared.", "properties": {"density": {"bar": "met", "least_change_taken_as_resolved": "12%"}, "Young's modulus": {"bar": "missed, with an error in a change of 21% (23% among films), against a bar of 11% and 64% for predicting no change", "least_change_taken_as_resolved": "26%"}, "refractive index": {"bar": "missed, with an error in a change of 4.1% among films, against a bar of 3.5% and 19% for predicting no change", "least_change_taken_as_resolved": "7%"}, "dielectric constant κ": {"bar": "missed, with an error in a change of 37% (45% among films), against a bar of 15% and 90% for predicting no change", "least_change_taken_as_resolved": "57%"}, "Tauc gap": {"bar": "missed, with an error in a change of 23%, against a bar of 9% and 39% for predicting no change", "least_change_taken_as_resolved": "26%"}, "mean bond length": {"bar": "missed, with an error in a change of 2.7% among films, against a bar of 2% and 22% for predicting no change", "least_change_taken_as_resolved": "4%"}, "mean coordination number": {"bar": "missed, with an error in a change of 13% (15% among films), against a bar of 10% and 69% for predicting no change", "least_change_taken_as_resolved": "17%"}}}, "density_g_per_cm3": {"mean": 7.395, "standard_error": 0.062, "cells": 6}, "youngs_modulus_gpa": {"mean": 145.259, "standard_error": 6.868, "cells": 6}, "refractive_index": {"mean": 2.081, "standard_error": 0.012, "cells": 4}, "static_dielectric_constant": {"mean": 19.494, "standard_error": 0.638, "cells": 4}, "tauc_gap_ev": {"mean": 4.383, "standard_error": 0.062, "cells": 4}, "mean_coordination": {"mean": 6.426, "standard_error": 0.04, "cells": 6}, "mean_bond_length_angstrom": {"mean": 2.171, "standard_error": 0.004, "cells": 6}, "formation_energy_ev_per_atom": {"mean": -3.763, "standard_error": 0.004, "cells": 6}, "reuss_lower_bound_on_youngs_modulus_gpa": 134.441, "neighbours": {"Hf": {"O": {"number": 6.339, "median_distance_angstrom": 2.106}}, "O": {"Hf": {"number": 1.811, "median_distance_angstrom": 2.106}, "Ti": {"number": 0.334, "median_distance_angstrom": 1.939}, "Y": {"number": 1.395, "median_distance_angstrom": 2.311}}, "Ti": {"O": {"number": 5.458, "median_distance_angstrom": 1.939}}, "Y": {"O": {"number": 6.838, "median_distance_angstrom": 2.311}}}, "spectrum": {"note": "Near and below the gap it includes the defect states that so fast a quench leaves.", "photon_energy_ev": [3.4, 3.9, 4.4, 4.9, 5.4, 5.9, 6.4, 6.9, 7.4], "epsilon_2": [0.0, 0.0, 0.008, 0.131, 0.592, 1.131, 1.588, 2.369, 3.41]}, "notes_on_the_results": {"remarks": ["HSE06's highest filled and lowest empty levels at Γ, which may be a defect's, lie 4.44, 4.66, 4.42, 4.25 eV apart in the cells. It puts the six levels on each side of the gap 1.24 eV further apart, on average, than r²SCAN does.", "Tauc's line is fitted to the cells' mean r²SCAN spectrum of independent electrons, raised by that much, where α is 30,000 to 200,000 cm⁻¹. α first reaches 10,000 cm⁻¹ at 4.85 eV and 100,000 cm⁻¹ at 5.70 eV.", "The cells' own indices are 2.054, 2.100, 2.102, 2.068, and those cells' mean density is 7.366 g/cm³."]}, "run_times": ["melt and quench on the learned potential PET-MAD-S 1.6 (with VASP's single points, to correct its pressure), 6 runs (96 to 104 atoms): 5,627 to 7,060 s each on 4 vCPUs (AMD EPYC).", "r²SCAN+rVV10 relaxation in VASP, 6 runs (96 to 104 atoms): 358 to 845 s each on 16 vCPUs (AMD EPYC, Intel Xeon).", "r²SCAN response to a field in VASP, 4 runs (96 to 104 atoms): 950 to 2,027 s each on 16 vCPUs (AMD EPYC, Intel Xeon).", "r²SCAN+rVV10 force constants in VASP, 4 runs (96 to 104 atoms): 537 to 945 s each on 16 vCPUs (AMD EPYC).", "r²SCAN+rVV10 elastic constants in VASP, 6 runs (96 to 104 atoms): 894 to 3,186 s each on 16 vCPUs (AMD EPYC, Intel Xeon).", "HSE06 levels in VASP, 4 runs (96 to 104 atoms): 209 to 421 s each on 16 vCPUs (AMD EPYC).", "r²SCAN optical spectrum in VASP, 4 runs (96 to 104 atoms): 659 to 1,047 s each on 16 vCPUs (AMD EPYC, Intel Xeon)."]}